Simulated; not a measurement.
{"formula": "TlSrInCl6", "space_group": "P-31c", "property": "effective masses", "method": {"name": "r²SCAN+rVV10 without spin–orbit coupling or phonons, as the bare bands' conductivity masses, averaged over each edge's carriers at 300 K", "program": "The DFT code and BoltzTraP2 26.3.1", "known_error": "In our tests against HSE06 with spin–orbit coupling, r²SCAN's mean masses were 8% off for the electrons of 12 semiconductors and 13% off for the holes of nine, which were mostly too light."}, "notes": ["A carrier's mass is the harmonic mean over directions.", "The distance to the next band is the least at one k-point, among the states within 0.1 eV of the edge.", "Spin–orbit coupling on its heavy atoms can change the masses markedly.", "Coordinates of k are in the reciprocal axes of the conventional cell.", "The remaining notes are on the crystal's structure and ground state.", "Without spin–orbit coupling, the gap in r²SCAN+rVV10 of a halide of Tl or Pb is typically about 10% too narrow."], "caution": "Some of these results are doubtful; see the notes after them.", "values": {"electron_mass_mₑ": 1.9, "electron_masses_by_direction_mₑ": {"in the ab plane": 2.0, "along c": 1.7}, "electron_density_of_states_mass_mₑ": 3.5, "effective_density_of_conduction_states_at_300_K_per_cm3": 1.6e+20, "conduction_bottom_at": "M", "distance_to_the_next_conduction_band_eV": 0.01, "hole_mass_mₑ": 1.3, "hole_masses_by_direction_mₑ": {"in the ab plane": 1.6, "along c": 0.95}, "hole_density_of_states_mass_mₑ": 1.8, "effective_density_of_valence_states_at_300_K_per_cm3": 5.9e+19, "valence_top_at": "Γ", "distance_to_the_next_valence_band_eV": 0.36}, "structure": {"cell": {"a": 7.173, "c": 12.66}, "sites": [["Tl", "2b", 0, 0, 0], ["Sr", "2c", "1/3", "2/3", 0.25], ["In", "2d", "2/3", "1/3", 0.25], ["Cl", "12i", 0.0379, 0.3884, 0.6335]], "relaxed_in": "r²SCAN+rVV10", "starting_structure": "a calculated one from the Alexandria database"}, "ground_state": {"method": "r²SCAN+rVV10", "program": "dft", "energy_above_hull_meV_per_atom": 53, "magnetic_order": "none"}, "notes_on_the_results": {"notes": ["HSE06 puts the valence top near k = (0.33, 0.33, 0.43), so the holes' masses may differ from these."]}, "run_times": {"this_property": ["r²SCAN+rVV10 single point with band energies, 6 runs (18 atoms, 32 k-points): from 10 s (bands at 26 k-points) to 43 s (bands at 320 k-points) on 16 vCPUs (Intel Xeon), summing to 2.7 min.", "BoltzTraP2, band interpolation and Boltzmann transport (18 atoms, 4 bands, 288 irreducible k-points): 11 s on 4 vCPUs (AMD EPYC).", "Together these used 44 vCPU-minutes."]}}